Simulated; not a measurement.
{"step": "CH3CH* → CH3C* + H*", "face": "Ti₅Si₃(0001)", "about": "Part of a network of reactions for the thermal atomic layer deposition of Ti5Si3 on itself. The slab was cut from the crystal at rev-vdW-DF2's lattice (a = 7.444, c = 5.105 Å), and is 7.7 Å thick, with its lowest 53% of atoms held and Si and Ti outermost. In rev-vdW-DF2 it had the lowest surface energy of 13 endings of 3 low-index faces that aren't polar, each in its smallest cell, at chemical potentials midway between those of the film's equilibria with its two neighbouring solids. It's a magnet in rev-vdW-DF2, with up to 0.3 μB on an atom, and the learned potentials that proposed its structures take no spin. In rev-vdW-DF2's tests of this slab with Cl, CO and an adatom, a finer k-mesh than the energies' moved an energy of adsorption by up to 0.005 eV (0.2%), and more held layers by 0.08 eV (3.8%), where the percentages are of those energies' mean size. The moments lie in the slab's held underside, and the calculated crystal has none. They vary by a few μB a cell with the method and the k-mesh, at little cost in energy. r²SCAN+rVV10 would make the clean slab a stronger magnet, and 10 meV an atom lower than without spin, but that state isn't used.", "method": "Plane-wave PAW DFT in our DFT code. rev-vdW-DF2 made the structures and vibrations, from starts that learned potentials proposed, and r²SCAN+rVV10, optB88-vdW and RPBE are single points on those structures. optB88-vdW is close kin to rev-vdW-DF2, so their agreement shows little, and RPBE has no dispersion, so it binds large fragments too weakly. A star marks what is adsorbed. Each fragment is alone in its cell on a clean face, where a film that grows is crowded and rough. Energies are electronic, with no zero-point energy unless they say so. The slab is Ti54Si36, with its lowest 48 atoms held, in a cell of 1.44 nm² by 25 Å, with a dipole correction. Its k-mesh is 2×2 shifted for structures and 3×3 shifted for energies, which are extrapolated from a Gaussian smearing of 0.2 eV. Each energy had a search for lower electronic states. rev-vdW-DF2's also tested for a magnet, and the other methods have spin only where it found one. Wavenumbers are with the slab held still, so by the reduced mass the stretch of a bond to one of its atoms is too low, by up to about half where that atom is much the lighter. Reactants and products are each at their lowest found, and apart, from runs that aren't among those timed here. Atoms count as bonded within 1.22 times the sum of their covalent radii plus 0.1 Å, and hollows of different stacking aren't told apart.", "search": "The learned potential PET-MAD began 18 scans and 40 guesses with the bonds half made, and refined the lowest, which it also tried at 24 other places. Another learned potential climbed from 32 copies of the lowest tops. DFT tried 4 of the lowest paths, and a lower one may exist. Moves between sites and conformers are taken to be faster than the step. One calculator jumped between all these structures, which is the likely cause of any warning on its trajectory's energy.", "known_errors": ["Against 15 barriers of small molecules on Ru, Rh, Ir and NiAl, derived from measurements (three are those of functionals that match molecular beams, one of them RPBE), the mean absolute error was 0.41 eV (46% of the mean size) in rev-vdW-DF2, 0.50 (55%) in r²SCAN+rVV10, 0.35 (39%) in optB88-vdW and 0.16 (18%) in RPBE. On average rev-vdW-DF2 put the 7 from the gas 0.56 eV (77%) too low, the 5 splittings on the surface 0.29 eV (31%) too low and the 3 recombinations 0.28 eV (22%) too high. In rev-vdW-DF2, 29 differences between them of over 0.2 eV (0.87 on average) were 58% off, and 86% had the right sign. So rev-vdW-DF2 missed our pass mark (0.2 eV and 25%, with differences under 50% off and 85% right in sign). RPBE met it. Trends between faces are barely tested. No measured case had a halogen, a precursor or a large ligand, or was on Mo or a silicide.", "A random 162 steps were searched again on PET-MAD alone, about three times as hard and from another seed. In rev-vdW-DF2 its top was over 0.1 eV lower (about 14% of a typical barrier) in 24, and that much higher in 11. Only 10 of the lower ones were converged saddles that lead to the products, and those were at most 0.5 eV lower.", "As a test of the program alone, VASP made r²SCAN+rVV10 single points on the same structures for 1099 steps of smaller fragments without spin. Its barriers differed from our DFT code's by a mean 0.004 eV (0.6% of their mean size), and by at most 0.03."], "outcome": "The top is a saddle that was converged on DFT's forces, with a negative curvature along its mode. DFT relaxations from its two sides gave the structures before and after it. Those could stop at 0.05 eV/Å, so either may be a shelf and no true minimum.", "top_above_the_reactants_eV": {"rev-vdW-DF2": 0.47, "r²SCAN+rVV10": 0.5, "optB88-vdW": 0.5, "RPBE": 0.52, "range": "0.05 eV, 10% of their mean size (0.03 eV without RPBE)"}, "reaction_energy_eV": {"rev-vdW-DF2": -1.05, "r²SCAN+rVV10": -1.15, "optB88-vdW": -1.06, "RPBE": -1.0, "range": "0.15 eV, 14% of their mean size (0.10 eV without RPBE)", "signs": "agree"}, "rates": {"about": "By transition-state theory, at kT/h over the highest in free energy of the top and the two sides, with no tunnelling, diffusion or count of equivalent paths. Where two fragments meet, a constant is per site, and is to be multiplied by both coverages. The adsorbate's atoms vibrate harmonically on a rigid slab, with imaginary modes and those under 50 cm⁻¹ raised to that, which understates the entropy of what is loosely bound.", "°C": [200, 300, 400], "forward": {"rev-vdW-DF2_zero_point_change_to_the_top_eV": -0.12, "rev-vdW-DF2_prefactor_over_the_top_at_300_°C_per_s": "4.9e+12", "log10_rate_constant_per_s": {"rev-vdW-DF2": [8.9, 9.6, 10.1], "r²SCAN+rVV10": [8.7, 9.4, 9.9], "optB88-vdW": [8.6, 9.3, 9.9], "RPBE": [8.4, 9.2, 9.8], "range": [0.5, 0.4, 0.3], "range_without_RPBE": [0.3, 0.3, 0.2]}}, "backward": {"rev-vdW-DF2_zero_point_change_to_the_top_eV": -0.04, "rev-vdW-DF2_prefactor_over_the_top_at_300_°C_per_s": "1.0e+13", "log10_rate_constant_per_s": {"rev-vdW-DF2": [-2.9, -0.1, 1.9], "r²SCAN+rVV10": [-4.2, -1.2, 1.0], "optB88-vdW": [-3.4, -0.5, 1.6], "RPBE": [-2.8, 0.0, 2.0], "range": [1.4, 1.2, 1.0], "range_without_RPBE": [1.3, 1.1, 0.9]}}}, "in_rev-vdW-DF2": {"apart": {"CH3CH*": "C to 3 Ti; H to 1 Ti (×2); C to 1 Ti", "CH3C*": "C to 1 Si and 3 Ti; C to 1 Ti; H to 1 Ti", "H*": "H to 3 Ti"}, "along_the_path": {"before": {"eV_against_the_top_on_the_structures_mesh": -0.43, "parting_C1–H2_Å": 1.13, "bonded": "C to 1 Si and 2 Ti; H to 1 Ti (×2); C to 1 Ti"}, "top": {"eV_against_the_top_on_the_structures_mesh": 0.0, "parting_C1–H2_Å": 1.56, "bonded": "C to 1 Si and 2 Ti; H to 2 Ti; C to 1 Ti; H to 1 Ti"}, "after": {"eV_against_the_top_on_the_structures_mesh": -0.39, "parting_C1–H2_Å": 2.48, "bonded": "C to 1 Si and 2 Ti; H to 1 Si and 2 Ti; C to 1 Ti; H to 1 Ti"}}, "at_the_top": {"bonds_to_the_slab_Å": {"C1–Ti(s)": [2.01, 2.07], "C1–Si(s)": [2.13], "H2–Ti(s)": [1.81, 2.07], "C3–Ti(s)": [2.5], "H5–Ti(s)": [2.12]}, "own_bonds_Å": {"C1–C3": 1.5, "C3–H4": 1.1, "C3–H5": 1.15, "C3–H6": 1.1}, "bader_charge_e": -1.34, "bader_charges_e": {"C1": -1.1, "H2": -0.25, "C3": -0.01, "H4": 0.04, "H5": -0.05, "H6": 0.03}, "work_function_eV": {"clean": 4.54, "with_it": 4.28}, "d_band_centre_of_the_bonded_atoms_when_clean_eV": 0.95, "moment_of_the_cell_μB": {"clean": 2.07, "with_it": 2.37}, "largest_move_of_a_slab_atom_Å": 0.25, "wavenumbers_cm-1": "915i 145 212 270 340 394 466 844 970 1008 1088 1328 1384 1472 1496 2512 2933 2984", "structure_Å": "C1 0.00 0.00 1.00; H2 -1.55 -0.20 1.01; C3 0.36 0.79 2.21; H4 1.05 0.25 2.88; H5 0.91 1.77 1.97; H6 -0.52 1.12 2.79; Ti(s) -0.86 -1.38 -0.18; Ti(s) 0.85 1.51 -0.13; Si(s) 1.64 -0.93 -0.01; Ti(s) -2.21 1.31 -0.24"}}, "doubts": ["Some of these results are doubtful; see the notes after them."], "notes_on_the_results": {"doubts": ["CH3CH* has no spin in r²SCAN+rVV10, which would make the slab a stronger magnet. Its energy includes rev-vdW-DF2's change with spin less the clean slab's, of -0.02 eV.", "CH3CH* had the program's warning on its electronic state: unconfirmed state.", "CH3C* has no spin in r²SCAN+rVV10, which would make the slab a stronger magnet. Its energy includes rev-vdW-DF2's change with spin less the clean slab's, of -0.02 eV.", "CH3C* had the program's warning on its electronic state: unconfirmed state.", "H* has no spin in r²SCAN+rVV10, which would make the slab a stronger magnet. Its energy includes rev-vdW-DF2's change with spin less the clean slab's, of -0.03 eV.", "H* had the program's warning on its electronic state: changed order, unconfirmed state.", "The top has no spin in r²SCAN+rVV10, which would make the slab a stronger magnet. Its energy includes rev-vdW-DF2's change with spin less the clean slab's, of -0.02 eV.", "The top had the program's warning on its electronic state: unconfirmed state."]}, "run_times": ["a search for a fragment's poses with the learned potential PET-MAD (96 atoms): 347 s on 16 vCPUs (Intel Xeon).", "a search for a step's saddles with the learned potential PET-MAD (96 atoms): 545 s on 16 vCPUs (AMD EPYC).", "rev-vdW-DF2 search for a saddle and its ends in our DFT code, with the learned potential PET-MAD choosing the steps, 2 runs (96 atoms): 2,229 to 2,985 s each on 16 vCPUs (AMD EPYC, Intel Xeon).", "rev-vdW-DF2 relaxation of a slab in our DFT code (90 atoms): 360 s on 16 vCPUs (AMD EPYC).", "rev-vdW-DF2 single point on a slab in our DFT code, with a search for lower electronic states, 5 runs (90 to 96 atoms): 38 to 9,352 s each on 16 vCPUs (AMD EPYC, Intel Xeon).", "r²SCAN+rVV10 single point on a slab in our DFT code, with a search for lower electronic states, 2 runs (90 to 96 atoms): 244 to 334 s each on 16 vCPUs (Intel Xeon).", "optB88-vdW single point on a slab in our DFT code, with a search for lower electronic states, 2 runs (90 to 96 atoms): 889 to 3,000 s each on 16 vCPUs (AMD EPYC, Intel Xeon).", "RPBE single point on a slab in our DFT code, with a search for lower electronic states, 2 runs (90 to 96 atoms): 813 to 1,175 s each on 16 vCPUs (AMD EPYC).", "searches for saddles and their ends with a learned potential, and not DFT (96 atoms): 18 s on one shared H100.", "rev-vdW-DF2 force constants of an adsorbate by finite differences in our DFT code (96 atoms): 6,903 s on 16 vCPUs (Intel Xeon)."]}